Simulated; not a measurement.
{"formula": "YTaO4", "space_group": "P2/c", "property": "point defect", "of": {"defect": "interstitial H"}, "method": {"name": "DD-RSH-CAM supercell at one k-point, with the atoms held where r²SCAN left them after a search in PBEsol, and corrected for its size", "program": "VASP 6.6.1, with our DFT code for the band gap and the permittivities, and pydefect 0.10.1 for the correction", "known_error": "Hydrogen's levels were 0.13 eV from measured ones on average in eight semiconductors, though in wide gaps it came out deep where a shallow state is also seen."}, "notes": ["Charges from +1 to −1 were calculated, in a supercell of 72 atoms whose images lie 9.5 Å apart. There, at one mean-value k-point, away from Γ, VASP relaxed twelve defect structures with PBEsol, and then, with r²SCAN, the best at each charge that the defect held. A relaxation stops, often at its first step in the second functional, once it is predicted to gain under 4 meV more in the first or 8 meV in the second, and that gain is counted. One that runs out of steps may have up to 50 meV left. The size correction (after Kumagai and Oba) uses a static permittivity of 13 to 21 by axis.", "Only its likeliest places were calculated, so a lower one may have been missed. Only the nearest neighbours are listed, so longer bonds may be left out.", "The remaining notes are on the crystal's structure and ground state.", "In a wide-gap oxide of Ti, V, Nb, Ta, Mo or W, the gap in r²SCAN is typically 0 to 15% below the measured edge of absorption, by our tests."], "structure": {"cell": {"a": 5.115, "b": 5.459, "c": 5.305, "beta": 96.46}, "sites": [["Y", "2e", 0, 0.234, 0.25], ["Ta", "2f", 0.5, 0.6947, 0.25], ["O", "4g", 0.2512, 0.0841, 0.5994], ["O", "4g", 0.2683, 0.4367, 0.9925]], "relaxed_in": "r²SCAN", "starting_structure": "a measured one from the Crystallography Open Database"}, "values": {"host_band_gap_eV": 6.93, "stable_charges": [1, -1], "transition_levels": [{"charges": "+1/-1", "above_valence_band_eV": 5.0, "below_conduction_band_eV": 1.93}]}, "ground_state": {"method": "r²SCAN", "program": "our DFT code", "energy_above_hull_meV_per_atom": 0, "magnetic_order": "none"}, "notes_on_the_results": {"notes": ["VASP then ran DD-RSH-CAM on four of the defect's structures and on the perfect cell, with the atoms held. Those are the states that were stable in r²SCAN or might become so, and the hybrid hasn't tested any other charge. The valence-band top is the perfect cell's highest level, moved by r²SCAN's step from its k-point to the true top, and the gap of 6.9 eV is DD-RSH-CAM's by our DFT code. These values leave out spin–orbit coupling, which narrows the ground state's gap by 0.03 eV. DD-RSH-CAM's share of exact exchange falls from 100% at short range to 23% at long range, which is the inverse of the crystal's electronic permittivity, and is half way between at 0.3 Å. Where a band edge is made of d levels whose shell isn't full, DD-RSH-CAM's gap can be far too wide: by 1 to 3 eV in the monoxides from MnO to NiO (Liu et al., 2020, J. Phys.: Condens. Matter 32, 015502). In our tests it is 0.7 eV too wide in TiO₂, whose shell is empty, and in LiCoO₂, whose cobalt has no moment, it is 6.5 eV where HSE06 gives 4.2.", "As the Fermi level rises through the gap, the defect's charge goes from +1 to −1. (+1/−1) lies 5.00 eV above the valence-band top and 1.93 eV below the conduction-band bottom. It takes more than one electron at once (negative U), and there the charge 0 lies 0.60 eV higher.", "Counting from the valence-band top, the study from r²SCAN's energies, in HSE06's gap of 5.7 eV, has (+1/−1) at 4.07 eV. That puts (+1/−1) 1.60 eV below HSE06's conduction-band bottom.", "At a charge of +1, it has 1 O at 0.99 Å. At a charge of −1, it has 1 Ta at 1.95 Å, 4 O at 2.14 to 2.37 Å and 2 Y at 2.46 Å."]}, "run_times": {"this_property": ["Our DFT code, r²SCAN DFPT permittivity and Born charges with their ground state (12 atoms, 72 k-points, further k-points of its own for the field's response): 8 s on 16 vCPUs (AMD EPYC).", "Our DFT code, RPA@r²SCAN dielectric matrix at one q-point with its ground state (12 atoms, 4 k-points, 1,321 empty bands, 150 eV screening cutoff): 19 s on 16 vCPUs (AMD EPYC).", "Our DFT code, DD-RSH-CAM single point (12 atoms, 40 k-points): 31 s on 16 vCPUs (AMD EPYC).", "Our DFT code, DD-RSH-CAM's screened stand-in single point with band energies (12 atoms, 40 k-points, bands at 4 k-points): 58 s on 16 vCPUs (AMD EPYC).", "Our DFT code, r²SCAN single point (12 atoms, 72 k-points): 7 s on 4 vCPUs (AMD EPYC).", "Our DFT code, HSE06 single point with band energies (12 atoms, 40 k-points, bands at 4 k-points): 84 s on 16 vCPUs (Intel Xeon).", "Our DFT code, r²SCAN single point with band energies (12 atoms, 126 k-points, bands at 4 k-points): 8 s on 4 vCPUs (AMD EPYC).", "Our DFT code, r²SCAN DFPT Γ-point phonons, permittivity and Born charges with their ground state (12 atoms, 72 k-points, further k-points of its own for the field's response): 16 s on 16 vCPUs (AMD EPYC).", "pydefect, finite-size charge corrections, 20 runs: 2 to 4 s each on 4 vCPUs, summing to 49 s.", "Its runs, timed or not, include those on the perfect crystal, and the semilocal search for the defect's structures."]}}